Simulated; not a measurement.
{"film": "amorphous In–Ga oxide (In:Ga = 1:1)", "defect": "one H in an oxygen vacancy", "method": "Plane-wave PAW DFT in VASP 6.6.1, with the potentials In_d, Ga_d_GW, Zn, O and H, at 450 eV, in a periodic amorphous cell of about 72 metal atoms, made self-consistent at the one k-point (¼, ¼, ¼). Each run begins with a rough one in PBEsol, which in a charged cell gives a BRMIX warning, as it starts from neutral atoms. Every run is a single point at a structure that r²SCAN relaxed in our DFT code, in a cell that a learned potential had quenched. A defect's structure is a minimum from a search about one site. It needn't be the lowest there, nor its charge the stable one. The cell has one defect for about 100 O, and a uniform background cancels any charge. Its O are matched to the perfect film's by the least movement, which also names any vacant site, and a distance from the defect is from the nearest of that site and its H. r²SCAN and LAK are meta-GGAs, and HSE06 is a screened hybrid. A hyperfine coupling, as ESR or ENDOR sees it, is between the cell's one unpaired electron and a nucleus, with the atoms at rest, scalar relativity and no spin–orbit coupling. It has an isotropic (Fermi contact) part and a dipolar one, and its principal values include both. The core's polarisation is included for O, and left out for the metals. The nuclear g-factors are 5.586 for ¹H, −0.758 for ¹⁷O, 1.231 for ¹¹⁵In, 1.344 for ⁶⁹Ga and 0.350 for ⁶⁷Zn, from PySCF's table. An atom's spin is that within its own sphere, so the atoms' spins add up to less than one, and H's small sphere holds only about 37% of a neutral H atom's. The spread is the share of the atoms over which the spin lies, by the participation ratio of their spins' sizes. The pattern's standard deviation is that in field of all the ESR lines together, resolved splittings included, from the couplings of all the cell's In, Ga and H, taken as those isotopes, over all directions, at a g of 2 and in a much greater field. It isn't one line's width, and where one nucleus gives most of it, ESR may see separate lines. In, Ga and Zn count as bonded to O within 2.65, 2.35 and 2.5 Å, and to H within 2.45, 2.2 and 2.25, and H to O within 1.3.", "film's_making": "The film is modelled by 8 cubic, periodic and stoichiometric cells of 180 atoms, with no surface and no hydrogen of their own. A learned potential cooled each from a melt, at 10 K/ps from 1,900 to 700 K, at no pressure. r²SCAN relaxed the cells to zero pressure, though a cube keeps a shear stress of about 1 GPa, and aged them: it put a vacancy (neutral, and +2) or a proton at each O, or a hydride beside each metal atom, relaxed, undid that and relaxed again, and kept any form that was over 0.04 eV lower with no O–O or metal–metal bond. A wider search can still find lower ones. A sputtered or ALD film isn't made so, and its structure may differ.", "known_errors": "Such a form is almost never the stable one, and many sites have none. Of about 2,100, 99% lay over the mean of the two neighbouring charges in HSE06, and a neutral H atom by 1.7 to 3.2 eV. In eight small radicals in r²SCAN, each element's largest principal values were on average within 3% of those of PySCF with all electrons. In another, whose spin lies in a p orbital of O, r²SCAN's isotropic part there was 50% too large, and HSE06's 4%. At a Zn with spin in its d shell, the core's term that is left out can exceed the isotropic coupling. In six defects' cells in r²SCAN, four k-points moved the largest isotropic coupling by at most 3%, though in three the gap closed, so a larger cell, which wasn't tried, might not hold the electron so. LAK's and HSE06's values are at r²SCAN's structure, and would differ at their own. No second code has repeated a film.", "lab_check": "Against the largest principal values at ten nuclei, of interstitial Zn in ZnSe, H in CaF₂, muonium in MgO and the radicals ZnH, GaO and InO, HSE06's median miss was 5%, with eight within 30%, which passes our bars of 15% and three quarters. r²SCAN's was 5%, and LAK's 6%. But the only Ga and In among them, in GaO and InO, were 46 and 68% too small in HSE06, 30 and 44% in r²SCAN, and 10 and 12% in LAK. We found no measured coupling of a vacancy, or in a film.", "series": "Hyperfine couplings: single H atoms in oxygen vacancies in amorphous In–Ga oxide (In:Ga = 1:1)", "cell": {"name": "cell 6, site 79", "atoms_with_no_defect": "In36 Ga36 O108", "side_Å": 13.23, "film's_density_g/cm³": 6.02}, "charge": "0", "hydrogen_is": "H on metal", "metals_about_the_vacant_site_in_the_perfect_film": "In3Ga", "atoms_within_4_Å_of_the_defect_or_described_below,_by_their_numbers_in_this_cell,_xyz_in_Å": "the vacant site: 1.47 -0.65 3.04; H 179: 0.00 0.00 0.00; In 8: 1.78 0.70 2.34; In 29: -1.32 1.18 -0.11; O 117: 1.75 -1.00 1.19; In 15: 1.13 -1.25 -0.89; Ga 62: 0.68 -2.36 1.82; In 34: 0.47 -0.23 5.10; O 173: 3.57 -1.17 4.35; O 150: -0.73 -1.98 2.88; O 119: 0.00 2.26 -1.41; O 168: -2.31 -0.03 1.47; O 158: -0.23 -1.22 -2.48; O 116: -0.30 -2.83 0.26; O 74: 3.77 1.11 2.72; O 163: 1.92 -3.58 2.32; O 118: 0.06 -2.27 5.38; O 137: 2.96 1.25 -0.67; In 4: 3.75 -2.99 3.45; O 153: -2.91 0.72 -1.36; O 170: 2.02 0.78 5.96; O 129: 1.37 2.59 1.55; O 132: -1.15 0.90 4.54; In 35: -2.32 -2.19 1.41; O 122: -1.67 3.01 0.74; In 28: 1.82 3.07 -0.59; Ga 63: 4.91 0.16 3.88; O 165: 2.50 -0.87 -2.59; O 111: -3.16 -1.97 -0.51; In 33: -1.94 -2.35 -2.23; Ga 45: -0.12 2.21 -3.23; O 95: 2.43 -2.94 -0.88; Ga 52: 1.68 1.82 -5.75", "electrons": "one more than O²⁻, OH⁻, H⁻ and H₂ need", "spin's_spread": {"r²SCAN": 0.04, "LAK": 0.039, "HSE06": 0.035}, "atom_with_the_most_spin_in_its_sphere": {"r²SCAN": "In 8", "LAK": "In 8", "HSE06": "In 8"}, "nuclei,_which_are_any_H_and_the_atoms_with_the_most_spin_or_contact_density": [{"nucleus": "¹H of atom 179", "neighbours_(and_how_many_O_each_metal_has)": "In at 1.77 Å (4 O), In at 1.91 Å (5 O); nearest O at 2.34 and 2.67 Å", "spin_in_s,_p_and_d": {"r²SCAN": "0.004 0.000 0.000", "LAK": "0.003 0.000 0.000", "HSE06": "0.003 0.000 0.000"}, "isotropic_coupling_MHz": {"r²SCAN": 14.6, "LAK": 12.9, "HSE06": 12.3}, "principal_values_MHz": {"r²SCAN": [13.1, 13.7, 16.9], "LAK": [11.5, 12.0, 15.2], "HSE06": [10.8, 11.4, 14.7]}}, {"nucleus": "¹¹⁵In of atom 8", "neighbours": "O at 2.05, 2.06 and 2.08 Å; nearest metal In at 3.19 Å", "from_the_defect_Å": 1.56, "in_the_perfect_film": "O at 2.07, 2.08, 2.08, 2.17 and 2.17 Å; nearest metal Ga at 3.08 Å", "moved_from_there_Å": 0.74, "spin_in_s,_p_and_d": {"r²SCAN": "0.107 0.094 0.006", "LAK": "0.114 0.101 0.003", "HSE06": "0.122 0.093 0.009"}, "isotropic_coupling_MHz": {"r²SCAN": 3321, "LAK": 3383, "HSE06": 3401}, "principal_values_MHz": {"r²SCAN": [3220, 3224, 3519], "LAK": [3277, 3278, 3593], "HSE06": [3296, 3297, 3611]}}, {"nucleus": "¹⁷O of atom 117", "neighbours_(and_how_many_O_each_metal_has)": "Ga at 1.84 Å (4 O), In at 2.05 Å (3 O), In at 2.19 Å (5 O)", "from_the_defect_Å": 1.9, "in_the_perfect_film": "Ga at 2.02 Å (5 O), In at 2.09 Å (5 O), In at 2.17 Å (5 O), In at 2.33 Å (5 O)", "moved_from_there_Å": 1.48, "spin_in_s,_p_and_d": {"r²SCAN": "0.004 0.073 0.000", "LAK": "0.004 0.075 0.000", "HSE06": "0.005 0.073 0.000"}, "isotropic_coupling_MHz": {"r²SCAN": -36.5, "LAK": -39.4, "HSE06": -35.5}, "principal_values_MHz": {"r²SCAN": [-22.0, -22.2, -65.3], "LAK": [-25.7, -25.8, -66.7], "HSE06": [-20.8, -21.2, -64.4]}}, {"nucleus": "¹¹⁵In of atom 34", "neighbours": "O at 2.04, 2.05, 2.10 and 2.28 Å; nearest metal Ga at 3.07 Å", "from_the_defect_Å": 2.33, "in_the_perfect_film": "O at 2.05, 2.06, 2.11, 2.14 and 2.38 Å; nearest metal Ga at 3.15 Å", "moved_from_there_Å": 0.21, "spin_in_s,_p_and_d": {"r²SCAN": "0.025 0.034 0.013", "LAK": "0.023 0.034 0.013", "HSE06": "0.029 0.035 0.014"}, "isotropic_coupling_MHz": {"r²SCAN": 738, "LAK": 655, "HSE06": 774}, "principal_values_MHz": {"r²SCAN": [690, 694, 828], "LAK": [605, 609, 752], "HSE06": [723, 727, 872]}}, {"nucleus": "¹⁷O of atom 132", "neighbours_(and_how_many_O_each_metal_has)": "Ga at 1.91 Å (4 O), In at 2.05 Å (4 O), In at 2.19 Å (5 O)", "from_the_defect_Å": 3.4, "in_the_perfect_film": "Ga at 1.91 Å (4 O), In at 2.06 Å (5 O), In at 2.19 Å (5 O)", "moved_from_there_Å": 0.1, "spin_in_s,_p_and_d": {"r²SCAN": "0.004 0.060 0.000", "LAK": "0.005 0.064 0.000", "HSE06": "0.005 0.056 0.000"}, "isotropic_coupling_MHz": {"r²SCAN": -37.1, "LAK": -40.0, "HSE06": -36.6}, "principal_values_MHz": {"r²SCAN": [-25.3, -25.6, -60.6], "LAK": [-28.4, -28.6, -63.1], "HSE06": [-25.1, -25.5, -59.3]}}, {"nucleus": "⁶⁹Ga of atom 52", "neighbours": "O at 1.87, 1.88, 1.88, 1.93 and 2.11 Å; nearest metal Ga at 3.12 Å", "from_the_defect_Å": 5.09, "in_the_perfect_film": "O at 1.86, 1.87, 1.89, 1.93 and 2.13 Å; nearest metal In at 3.17 Å", "moved_from_there_Å": 0.07, "spin_in_s,_p_and_d": {"r²SCAN": "0.001 0.002 0.001", "LAK": "0.001 0.002 0.001", "HSE06": "0.001 0.002 0.001"}, "isotropic_coupling_MHz": {"r²SCAN": 26.6, "LAK": 25.0, "HSE06": 25.2}, "principal_values_MHz": {"r²SCAN": [24.6, 25.0, 30.2], "LAK": [23.0, 23.3, 28.8], "HSE06": [23.3, 23.6, 28.7]}}, {"nucleus": "¹¹⁵In of atom 28", "neighbours": "O at 2.15, 2.15, 2.16, 2.19, 2.25 and 2.27 Å; nearest metal Ga at 3.24 Å", "from_the_defect_Å": 3.62, "in_the_perfect_film": "O at 2.16, 2.17, 2.17, 2.18, 2.20 and 2.24 Å; nearest metal Ga at 3.25 Å", "moved_from_there_Å": 0.06, "spin_in_s,_p_and_d": {"r²SCAN": "0.001 0.001 0.001", "LAK": "0.001 0.001 0.001", "HSE06": "0.001 0.001 0.001"}, "isotropic_coupling_MHz": {"r²SCAN": 36.0, "LAK": 31.5, "HSE06": 29.8}, "principal_values_MHz": {"r²SCAN": [33.9, 34.0, 40.1], "LAK": [29.3, 29.4, 35.8], "HSE06": [27.8, 28.0, 33.8]}}], "ESR_pattern's_standard_deviation_mT": {"whole": {"r²SCAN": 349.5, "LAK": 354.0, "HSE06": 358.3}, "without_the_nucleus_that_adds_most": {"r²SCAN": 76.1, "LAK": 67.7, "HSE06": 79.9}}, "run_times": ["r²SCAN single point with spin, and hyperfine couplings, in VASP (180 atoms): 2,756 s on 16 vCPUs (AMD EPYC).", "LAK single point with spin, and hyperfine couplings, in VASP (180 atoms): 1,627 s on 16 vCPUs (AMD EPYC).", "HSE06 single point with spin, and hyperfine couplings, in VASP (180 atoms): 4,570 s on 32 vCPUs (AMD EPYC)."]}